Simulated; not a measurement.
{"formula": "Zr2TaC2", "space_group": "C2/c", "property": "optical response and colour of a metal", "method": {"name": "r²SCAN", "program": "dft", "known_error": "In our tests on 21 metals, its reflectance near 633 nm missed the measured one by 4 percentage points in the median, but by 19 to 28 in copper, TiN and AuAl₂, and in an earlier test by 38 in VN."}, "notes": ["The spectrum is that of independent particles, without local fields or spin–orbit coupling. The free electrons' damping isn't calculated, but taken as 0.1 eV. The transitions between bands are smeared by 0.1 eV, and their lifetimes, which would smooth peaks and dips, are left out.", "A reflectance is a flat surface's at normal incidence, and the colour is that of its mirror reflection in daylight. They and ε are means over polarisations. The film is free-standing and has that mean ε, and the sunlight is AM1.5G. The sphere is far smaller than the wavelength, and a value for a range is a mean over photon energy.", "The lowest plasmon is taken as the first energy at which ε₁ rises through zero with an ε₂ under 2, or under 5 if that zero is sharp. The strongest peak of energy loss can lie far higher. Over 8 eV ε₁ often grazes zero, so the plasmon can be many eV wide, and another zero could have counted. Its energy hasn't been tested against measurement."], "structure": {"cell": {"a": 5.589, "b": 9.951, "c": 5.581, "beta": 107.77}, "sites": [["Zr", "4e", 0, 0.0766, 0.25], ["Zr", "4e", 0, 0.7542, 0.25], ["Ta", "4e", 0, 0.4403, 0.25], ["C", "8f", 0.2377, 0.4188, 0.0005]], "relaxed_in": "r²SCAN", "starting_structure": "a calculated one from the Alexandria database"}, "values": {"unscreened_plasma_energy_of_free_electrons_eV": 3.7, "least_unscreened_plasma_energy_over_polarisations_eV": 3.01, "polarisation_of_plasmon_and_onset": "in the direction in which the crystal conducts best", "lowest_plasmon_eV": 17.91, "interband_onset_eV": null, "reflectance_percent": {"450 nm": 42, "550 nm": 45, "633 nm": 47, "650 nm": 48}, "permittivity_at_633_nm": {"ε1": 3.8, "ε2": 15}, "interband_ε2": {"0.5 eV": 43, "0.75 eV": 32, "1 eV": 23, "1.25 eV": 19, "1.5 eV": 17, "2 eV": 15, "3 eV": 12, "5 eV": 10}, "colour_CIELAB": {"L*": 73, "a*": 2, "b*": 4, "C*": 4}, "sunlight_absorbed_by_an_opaque_piece_percent": 50, "daylight_through_a_10_nm_film_percent": 31, "width_of_hyperbolic_range_eV": 0.0, "absorption_of_a_small_sphere_in_water_um2_per_um3": {"400 to 700 nm": 15, "700 to 1350 nm": 6.6}, "mean_interband_ε2_from_800_to_2500_nm": 25}, "ground_state": {"method": "r²SCAN", "program": "dft", "energy_above_hull_meV_per_atom": 48, "magnetic_order": "none"}, "notes_on_the_results": {"notes": ["The free electrons' plasma energy is 3.70 eV (4.3 at 52° from c, 3.6 along b and 3.0 at 35° from a). The plasmon is given for light polarised in the direction in which the crystal conducts best. That polarisation's ε₁ first rises through zero at 1.37 eV, but with an ε₂ of 20 that is too damped to count as a plasmon. The lowest zero that is sharp, or has little loss, is the plasmon at 17.91 eV.", "For light polarised in the direction in which the crystal conducts best, the ε₂ of the transitions between bands is already over 1 at 0.3 eV, the lowest energy that is looked at, so no onset is given. A clear window, in which it stays under 1 just above the plasmon, is looked for only where the plasmon lies under 5 eV.", "At 633 nm, depending on the polarisation, the reflectance runs from 45 to 50%, a contrast of 5 points.", "The absorption of a small sphere of it in water has no strong, clear peak between 0.5 and 5 eV, but rises to 44 μm² per μm³ by 5 eV. The sphere's plasmon needs ε₁ near −3.5 and a small ε₂.", "From 0.85 eV to 1.44 eV, ε₁ is negative for one polarisation and positive for another, and that is the widest of several such stretches. But to count as hyperbolic it has to be larger in size than ε₂ in both, and no such range is 0.05 eV wide. Within that stretch it comes nearest at 1.07 eV, where ε is −6.1 + 24i at 51° from c and 5.0 + 19i at 33° from a."]}, "run_times": {"this_property": ["r²SCAN single point with independent-particle optics (10 atoms, 432 k-points, 76 empty bands): 5.0 min on 16 vCPUs (AMD EPYC)."]}}